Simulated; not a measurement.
{"formula": "Zn2PaI8", "space_group": "C2/m", "property": "effective masses", "method": {"name": "r²SCAN+rVV10 without spin–orbit coupling or phonons, as the bare bands' conductivity masses, averaged over each edge's carriers at 300 K", "program": "The DFT code and BoltzTraP2 26.3.1"}, "notes": ["A carrier's mass is the harmonic mean over directions.", "The distance to the next band is the least at one k-point, among the states within 0.1 eV of the edge.", "The masses are averaged over magnetic domains.", "The moments are held in their order, which a real crystal may have lost at 300 K. Another order, even of nearly the same energy, can halve or double a heavy mass.", "Values are capped at 50 mₑ. A heavier mass is only rough, and the interpolation's noise can make it far too light.", "In reality an actinide's 5f bands are much changed by spin–orbit coupling and by correlation, which are left out, so the figures for any edge that is made of them are only a rough guide.", "The remaining notes are on the crystal's structure and ground state.", "Few compounds of Pa have been made, so a missing competing phase is likelier than usual.", "A partly filled 5f shell has several states in r²SCAN, and a calculation can end in one that is up to 0.1 eV per atom above the lowest, with another gap and another ranking of the magnetic orders.", "r²SCAN puts the filled 5f levels of protactinium too high and the empty ones too low, so the real gap may be much wider than r²SCAN's, as it was by 1.5 to 2 eV in our tests of three dioxides.", "With spin–orbit coupling a gap in r²SCAN+rVV10 is usually too narrow, so it needn't be nearer the real one than the gap without.", "r²SCAN+rVV10 can choose the wrong magnetic order, or give one to a crystal that really has none."], "caution": "Some of these results are doubtful; see the notes after them.", "structure": {"cell": {"a": 9.568, "b": 11.45, "c": 10.565, "beta": 113.45}, "sites": [["Zn", "4i", 0.0272, 0, 0.3558], ["Pa", "2a", 0, 0, 0], ["I", "4i", 0.2302, 0, 0.6101], ["I", "4i", 0.3256, 0, 0.0515], ["I", "8j", 0.0565, 0.1875, 0.2257]], "relaxed_in": "r²SCAN+rVV10", "starting_structure": "a calculated one from the Alexandria database"}, "values": {"electron_mass_mₑ": "over 50", "electron_masses_by_direction_mₑ": {"along c": "over 50", "along b": "over 50", "normal to the bc plane": "over 50"}, "electron_density_of_states_mass_mₑ": 16, "effective_density_of_conduction_states_at_300_K_per_cm3": 1.6e+21, "distance_to_the_next_conduction_band_of_its_spin_eV": 0.03, "hole_mass_mₑ": "over 50", "hole_masses_by_direction_mₑ": {"at 15° from c": "over 50", "along b": "over 50", "at 15° from the normal to the bc plane": "over 50"}, "hole_density_of_states_mass_mₑ": 16, "effective_density_of_valence_states_at_300_K_per_cm3": 1.6e+21, "distance_to_the_next_valence_band_of_its_spin_eV": 1.27}, "ground_state": {"method": "r²SCAN+rVV10", "program": "dft", "energy_above_hull_meV_per_atom": 56, "magnetic_order": "antiferromagnetic", "kind_of_order_is_decided_in_this_method": false}, "notes_on_the_results": {"notes": ["Electrons: 85 mₑ along c, 140 along b and 210 normal to the bc plane, with a harmonic mean of 130. Their density-of-states mass, with all bands and valleys, is 16.0 mₑ. At the edge's own wavevector, the next band of its spin lies 0.04 eV higher. Among the states within 0.1 eV of the edge, that vertical distance falls to about 0.03 eV.", "Holes: 1500 mₑ at 15° from c, 2300 along b and 4300 at 15° from the normal to the bc plane, with a harmonic mean of 2200. Their density-of-states mass, with all bands and valleys, is 16.1 mₑ. At the edge's own wavevector, the next band of its spin lies 1.36 eV lower. Among the states within 0.1 eV of the edge, that vertical distance falls to about 1.27 eV.", "The gap of these bands, 1.10 eV, is well under HSE06's, 3.18, so their edges may be other states than the real ones, or have other shapes.", "The magnetic cell is twice as large as the crystal's primitive cell. That folds the bands, so the next band can be the same one, brought from another wavevector.", "The remaining notes are on the crystal's structure and ground state.", "The ground state's moments on protactinium are the spins alone, without the orbital moments that spin–orbit coupling brings. The real moments on protactinium, and their order, may be quite different, or they may vanish.", "The magnetic order is undecided, since the lowest states are too close to rank with confidence. The spins lie 7.5 Å or more apart and hardly couple, so they would be paramagnetic at all but the lowest temperatures.", "The ground state's band edges weren't searched for again with spin–orbit coupling, so its gap with that may be too wide."], "on_the_method": {"known_error": "We have no test on magnets or on bands as narrow as its electrons' and holes', whose masses depend strongly on the functional, and whose real carriers often hop as small polarons."}}, "run_times": {"this_property": ["r²SCAN+rVV10 single point with band energies, 5 runs (22 atoms, 48 k-points, spin-polarised): from 77 s (bands at 1 k-point) to 5.5 min (bands at 320 k-points) on 16 vCPUs, summing to 13 min.", "BoltzTraP2, band interpolation and Boltzmann transport (22 atoms, 8 bands, 37 irreducible k-points): 3 s on 4 vCPUs (AMD EPYC).", "Together these used 3.6 vCPU-hours."]}}